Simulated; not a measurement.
{"formula": "CaAgBi", "space_group": "P6_3mc", "property": "surface energy and work function", "of": {"face": "(0 0 0 1)", "terminations": ["half a plane of Ca, with Ag at 1.42 Å beneath it as cut", "half a plane of Ca, with Bi at 1.67 Å beneath it as cut"]}, "method": {"name": "r²SCAN+rVV10 on a slab", "program": "dft", "known_error": "In our r²SCAN tests, work functions were 0.2 eV too low on average and up to 0.7 (37 faces of 16 crystals), and five elements' mean surface energies within 21% of measurement; compounds' are untested."}, "notes": ["The surface stress is rough: in our test on one face of a metal, it went from 0.8 to 1.9 N/m with the mesh and the thickness.", "The cut leaves half of one plane on each side, and a face that ends in a whole plane can have very different values.", "The cut breaks 14.9 Ca–Ag (3.13 to 3.72 Å), 14.9 Ca–Bi (3.25 to 3.55 Å), 5.0 Ag–Bi (3.09 Å) and 5.0 Ca–Ca (3.88 Å) bonds per nm², for the two new faces together.", "The slab's two sides differ, so its energy and stress are their means, and any pair of numbers is in the order of the terminations.", "The slab is bare and stoichiometric. A learned potential (PET-OMat) chose its cut and starting positions, from which r²SCAN+rVV10 relaxed it, with its middle held. A reconstruction may have been missed, and no other thickness was tried.", "The values leave out spin–orbit coupling."], "caution": "The crystal's structure or ground state is in some doubt; see the notes after the results.", "values": {"mean_surface_energy_J_per_m2": 0.95, "work_function_eV": [2.18, 2.81], "mean_tensile_surface_stress_averaged_over_directions_N_per_m": 0.0, "outer_atoms_move_out_from_slab_middle_A": [{"Ca": -0.41}, {"Ca": -0.31}]}, "structure": {"cell": {"a": 4.826, "c": 7.761}, "sites": [["Ca", "2a", 0, 0, 0], ["Ag", "2b", "1/3", "2/3", 0.1828], ["Bi", "2b", "1/3", "2/3", 0.7842]], "relaxed_in": "r²SCAN+rVV10", "starting_structure": "a calculated one from the Materials Project", "slab": {"atoms": 24, "thickness_A": 15.5, "surface_cell": {"a": 4.83, "b": 8.36, "gamma": 90.0}}}, "ground_state": {"method": "r²SCAN+rVV10", "program": "dft", "energy_above_hull_meV_per_atom": 0, "magnetic_order": "none"}, "notes_on_the_results": {"notes": ["Another cut of this face gives 0.99 J/m², as the mean of its two sides.", "The remaining notes are on the crystal's structure and ground state.", "In r²SCAN+rVV10, a gap as narrow as this crystal's is often half the real one, or less."]}, "run_times": {"this_property": ["The learned potential PET-OMat, first guess at the structure, which DFT may not use (6 atoms): 13 s on 4 vCPUs (AMD EPYC).", "The learned potential PET-OMat, screening and relaxations of candidate slabs, 3 runs (at most 128 atoms): from 44 s (1 face) to 4.2 min (12 faces) on 16 vCPUs (AMD EPYC), summing to 5.8 min.", "r²SCAN+rVV10 relaxation in a fixed cell, 6 runs (cell with vacuum): from 12 s (12 atoms, 64 k-points, 4 steps) to 3.5 min (24 atoms, 40 k-points, 5 steps) on 16 vCPUs, summing to 12 min.", "r²SCAN+rVV10 single point, 8 runs: from 13 s (12 atoms, 144 k-points, cell with vacuum) to 5.7 min (60 atoms, 30 k-points, cell with vacuum) on 16 vCPUs (AMD EPYC), summing to 13 min.", "r²SCAN+rVV10 single point, 3 runs (6 atoms): from 20 s (1,296 k-points) to 2.4 min (1,380 k-points) on 4 vCPUs (AMD EPYC), summing to 4.1 min.", "Together these used 8.6 vCPU-hours.", "These runs were for 6 cuts of its faces together."]}}